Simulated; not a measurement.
{"formula": "Ba3Er2O5Cl2", "space_group": "I4/mmm", "property": "orbital make-up of the electronic states", "method": {"name": "r²SCAN, with Löwdin's projections of the states", "program": "our DFT code", "known_error": "In our tests on 61 crystals, our DFT code and VASP agreed within 0.05 eV on a centre and 1 point on a share nine times in ten, but another choice of orbitals often changes a share by 10 to 60% of itself, and typically moves a centre by 0.1 eV, or by 0.3 for an early metal's d and 0.7 for a metal's p."}, "notes": ["Our DFT code projects the states on free atoms' orbitals, made orthogonal by Löwdin's method, and our own script averages over energy, so counts and shares are approximate.", "A shell's centre is the mean energy of the middle 80% of its filled states, over all its element's atoms, and its marks are the means around their 10% and 90% points. Its count includes its share of the bonds, so a formally empty shell has one too.", "What a shell has below the lowest energy that is counted, as in the 2s bands of N, O and F, is left out, so its count can be short.", "Energies are from the valence-band top, and states are counted down to −12 eV, or −17 for Ba 5p. A shell may have gaps between its marks, so its centre is a mean and needn't be a level. Weight in a distant band can pull a mark far out, and the centre too.", "The shares of the highest filled and the lowest empty state are means over any states that are degenerate with them. Those within 0.3 eV can differ, since a flatter band nearby can outweigh that state.", "The rest of the states lies in shells that aren't named, such as most elements' outer s, or in no orbital, as between the atoms. Most metals' empty p shells aren't projected on, so their neighbours' counts and shares take in part of that weight.", "The empty d shell of Ba is projected on for the shares, and not for the counts.", "The d shells of Ba and Er are wide enough to take in part of the neighbours' states, so their weight in the filled states can be too high.", "These states are calculated without spin–orbit coupling, which would split Ba 5p.", "The remaining notes are on the crystal's structure and ground state.", "Er is calculated as trivalent, with its 4f electrons held in the core, so their moment and levels are left out. Its PAW file is pslibrary's, regenerated with an added f projector that was set by agreement with VASP.", "The gap in r²SCAN is usually too narrow, but the 4f levels that are left out, above all Pr's and Tb's, can really lie inside a wide gap, and make the real one narrower still."], "values": {"filled_shells": {"Ba 5p": {"electrons_per_atom": 5.9, "centre_eV": -11.17, "lower_mark_eV": -11.8, "upper_mark_eV": -10.6}, "Er 5d": {"electrons_per_atom": 1.4, "centre_eV": -1.93, "lower_mark_eV": -4.7, "upper_mark_eV": -1.1}, "O 2p": {"electrons_per_atom": 5.1, "centre_eV": -1.23, "lower_mark_eV": -2.3, "upper_mark_eV": -0.3}, "Cl 3p": {"electrons_per_atom": 5.7, "centre_eV": -2.76, "lower_mark_eV": -3.4, "upper_mark_eV": -2.0}}, "shares_within_0.3_eV_of_the_valence_band_top_percent": {"O 2p": 91, "Ba 5d": 2, "Er 5d": 2, "Cl 3p": 1, "the rest": 3}, "shares_within_0.3_eV_of_the_conduction_band_bottom_percent": {"Ba 5d": 89, "Er 5d": 1, "O 2p": 1, "the rest": 9}, "shares_of_the_highest_filled_state_percent": {"O 2p": 93, "Cl 3p": 2, "Er 5d": 1, "the rest": 3}, "shares_of_the_lowest_empty_state_percent": {"Ba 5d": 89, "Er 5d": 1, "the rest": 10}}, "structure": {"cell": {"a": 4.386, "c": 24.819}, "sites": [["Ba", "2a", 0, 0, 0], ["Ba", "4e", 0, 0, 0.1612], ["Er", "4e", 0, 0, 0.4154], ["O", "2b", 0, 0, 0.5], ["O", "8g", 0, 0.5, 0.0956], ["Cl", "4e", 0, 0, 0.2954]], "relaxed_in": "r²SCAN", "starting_structure": "a calculated one from the Open Quantum Materials Database"}, "ground_state": {"method": "r²SCAN", "program": "our DFT code", "energy_above_hull_meV_per_atom": 0, "magnetic_order_without_4f_moments": "none"}, "notes_on_the_results": {"notes": ["The highest energy at which Ba 5p holds most of the states is −10.61 eV, and the next band begins 7.05 eV above that."]}, "run_times": {"this_property": ["Our DFT code, r²SCAN single point with density of states, 2 runs (12 atoms, 6×6×6 k-mesh, 13×13×13 k-mesh for the density of states): 24 to 25 s each on 16 vCPUs (AMD EPYC).", "Of these, the runs added for the analysis of the shells (methods run: r²SCAN) used 6.4 vCPU-minutes.", "Of these, the runs added for the analysis of the band edges (methods run: r²SCAN) used 6.7 vCPU-minutes.", "A calculation may also rest on runs that weren't added for it."]}}